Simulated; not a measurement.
{"formula": "Y2S3", "space_group": "Ia-3", "property": "band gap", "method": {"name": "HSE06, without phonons or spin–orbit coupling, but for the values that name the coupling", "program": "dft", "known_error": "In our tests on 150 semiconductors to which it gave 1 to 4 eV, HSE06 missed the measured gap by 0.3 eV on average, and was up to about 1 eV too narrow in ionic ones."}, "caution": "The crystal's structure or ground state is in some doubt; see the notes after the results.", "structure": {"cell": {"a": 12.659}, "sites": [["Y", "8a", 0, 0, 0], ["Y", "24d", 0.2975, 0, 0.25], ["S", "48e", 0.0895, 0.1435, 0.6332]], "relaxed_in": "r²SCAN+rVV10", "starting_structure": "a guess, made by putting other elements into another crystal's structure, and relaxing or resizing it with learned potentials"}, "values": {"band_gap_eV": 3.14, "gap_type": "direct", "valence_top_at": "Γ", "conduction_bottom_at": "Γ", "least_direct_gap_eV": 3.14, "band_gap_with_spin_orbit_eV": 3.12}, "measured": ["Measured on Y2S3 (monoclinic, P21/m): band gap 2.58 eV."], "ground_state": {"method": "r²SCAN+rVV10", "program": "dft", "energy_above_hull_meV_per_atom": 13, "band_gap_eV": 2.54, "magnetic_order": "none"}, "notes_on_the_results": {"notes": ["The gap with spin–orbit coupling is HSE06's, less the 0.02 eV that the coupling takes from the gap in r²SCAN on this structure.", "The remaining notes are on the crystal's structure and ground state.", "The crystal lies 13 meV per atom above another structure of this formula, one from the Materials Project in space group Pnma."]}, "run_times": {"this_property": ["HSE06 single point with band energies (40 atoms, 3×3×3 k-mesh, bands at 3 k-points): 40 s on 32 vCPUs (Intel Xeon).", "r²SCAN single point (40 atoms, 3×3×3 k-mesh): 19 s on 4 vCPUs (Intel Xeon).", "r²SCAN single point (40 atoms, 4×4×4 k-mesh): 13 s on 16 vCPUs (AMD EPYC).", "r²SCAN single point with band energies, 2 runs (40 atoms, 3×3×3 k-mesh): 7 s (bands at 2 k-points) and 13 s (bands at 8 k-points) on 16 vCPUs (Intel Xeon).", "r²SCAN+SOC single point with band energies (40 atoms, 3×3×3 k-mesh, with a search for the band edges over many further k-points): 61 s on 16 vCPUs (Intel Xeon).", "Together these used 48 vCPU-minutes.", "Of these, the runs added for a study of the band edges with spin–orbit coupling (methods run: r²SCAN, r²SCAN+SOC) used 26 vCPU-minutes.", "A calculation may also rest on runs that weren't added for it."]}}